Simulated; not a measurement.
{"formula": "Hf2TiIn", "space_group": "P4/mmm", "property": "magnetic ground state among collinear orders", "method": {"name": "r²SCAN", "program": "dft", "known_error": "On metals with no moment on V to Ni or in an f shell in our tests, it told rightly whether a magnet has a net moment or is an antiferromagnet in 4 of 7, gave moments to 7 of 18 that have no magnetic order, and made weak magnets' moments several times too large. Its competing phases and elements may have used any of our builds. Put on one zero, their energies agreed within 0.13 meV per atom in nine of ten, but about one magnetic run in fifty ended in another state."}, "notes": ["The moments are spins alone, and a site's is that within a sphere whose radius is about 0.4 of its atom's shortest bond.", "The values with spin–orbit coupling rest on a further run, with no atom moved and the spins started along c. All the others leave it out."], "caution": "Some of these results are doubtful; see the notes after them.", "values": {"magnetic_order": "antiferromagnetic", "kind_of_order_is_decided_in_this_method": true, "net_moment_μB_per_formula_unit": 0.0, "site_moments_μB": {"Hf": [0.07, -0.07, 0.0], "Ti": [1.11, -1.11]}, "with_spin_orbit": {"sizes_of_spin_moments_μB": {"Ti": 1.12}}, "without_it_on_the_same_k_points": {"sizes_of_spin_moments_μB": {"Ti": 1.12}}, "list_of_orders": [{"order": "the ground state's order (spins opposed in none of the Ti–Ti pairs at 4.32 Å and half at 4.34 Å)", "energy_meV_per_magnetic_atom": -30}, {"order": "spins opposed in all of the Ti–Ti pairs at 4.32 Å and all at 4.34 Å (0.6 μB on Ti)", "energy_meV_per_magnetic_atom": -3.8}, {"order": "spins opposed in all of the Ti–Ti pairs at 4.32 Å and half at 4.34 Å (0.5 μB on Ti)", "energy_meV_per_magnetic_atom": -3.0}, {"order": "no moments", "energy_meV_per_magnetic_atom": 0}]}, "structure": {"cell": {"a": 4.379, "c": 4.289}, "sites": [["Hf", "2e", 0, 0.5, 0.5], ["Ti", "1a", 0, 0, 0], ["In", "1c", 0.5, 0.5, 0]], "relaxed_in": "r²SCAN", "starting_structure": "a calculated one from the Alexandria database"}, "ground_state": {"method": "r²SCAN", "program": "dft", "energy_above_hull_meV_per_atom": 21}, "notes_on_the_results": {"notes": ["By their coarse meshes of k-points, the list's energies can be several meV off.", "Spins are parallel out to 4.29 Å, and opposed in half of the Ti–Ti pairs at 4.38 Å and in half at 6.13 Å. The spins form alternating (100) layers, 4.4 Å apart. Only some starts reach its moments, and DFT often gives such a metal moments that the real one lacks, so this one's may not be real.", "This is the lowest state found from nine collinear starts. The list's distances and energies, per Ti, are from rougher runs with fewer k-points, on the structure relaxed from parallel spins. With the two compared states relaxed and with the full k-points, this state lies 33 meV per Ti below the state without moments.", "In its magnetic order, a distortion strains the crystal by up to 0.3%, which is averaged out in the structure that is given."]}}